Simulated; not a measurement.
{"series": "Ions by the loss of Br from MoBr2(CO)ₙ, in the gas", "what_changes": "the number of CO ligands, n", "about": "These values are gathered from the members' own records, and the series may have further members that aren't given here. A pair of members is compared in the methods that have both. The methods disagree on it if two put it in opposite orders, each by more than any stated margin, and it's otherwise too close to tell if one is within that margin. Signs are counted likewise. A percentage is null where the mean size is within the margin. Agreement between methods doesn't show that they're right.", "quantities": [{"quantity": "the threshold at 0 K of dissociative attachment, with the electron on what is lost, in eV", "methods_and_checks": ["A threshold is the least energy that an electron has to bring for the parts at rest, with no barrier or resonance calculated, and a negative one means that the step gives out energy. Single points in PySCF, in a triple-zeta basis with diffuse functions (quadruple zeta for CCSD(T)), on ωB97X-D3(BJ) structures, with a shared spin–orbit shift and, unless the value is vertical, zero-point energy. A member may never have been made. Each ion has the lowest form that any start reached. Other isomers weren't searched for, and may lie lower. Thresholds of attachment aren't checked against measurements."], "members": [{"member": "e⁻ + MoBr2 → MoBr + Br⁻", "ωB97M-V": -0.01, "PBE0-D3(BJ)": 0.02, "r²SCAN-D4": 0.04, "B2GP-PLYP-D3(BJ)": 0.12, "CCSD(T)": 0.02}, {"member": "e⁻ + MoBr2(CO) → MoBr(CO) + Br⁻", "ωB97M-V": -0.28, "PBE0-D3(BJ)": -0.27, "r²SCAN-D4": -0.27, "B2GP-PLYP-D3(BJ)": -0.2, "CCSD(T)": -0.33}, {"member": "e⁻ + MoBr2(CO)2 → MoBr(CO)2 + Br⁻", "note": "The methods disagree on the spin of MoBr(CO)2: the doublet is lower in B2GP-PLYP-D3(BJ), by up to 0.06 eV. The relaxed MoBr(CO)2 is taken as the quartet in every method.", "ωB97M-V": 0.1, "PBE0-D3(BJ)": 0.21, "r²SCAN-D4": 0.33, "B2GP-PLYP-D3(BJ)": 0.33, "CCSD(T)": 0.15}, {"member": "e⁻ + MoBr2(CO)3 → MoBr(CO)3 + Br⁻", "note": "The methods disagree on the spin of MoBr2(CO)3: the triplet is lower in ωB97M-V, by up to 0.08 eV. The relaxed MoBr2(CO)3 is taken as the singlet in every method.", "ωB97M-V": -0.76, "PBE0-D3(BJ)": -0.68, "r²SCAN-D4": -0.7, "B2GP-PLYP-D3(BJ)": -0.61}, {"member": "e⁻ + MoBr2(CO)4 → MoBr(CO)4 + Br⁻", "ωB97M-V": -0.58, "PBE0-D3(BJ)": -0.72, "r²SCAN-D4": -0.83, "B2GP-PLYP-D3(BJ)": -0.76}], "agreement": {"margin": 0.05, "all methods": {"on_each_member's_sign": {"agree": 4, "disagree": 0, "too_close_to_tell": 1}, "on_each_pair's_order": {"agree": 9, "disagree": 1}}, "PBE0-D3(BJ) against ωB97M-V": {"on_each_member's_sign": {"agree": 4, "disagree": 0, "too_close_to_tell": 1}, "on_each_pair's_order": {"agree": 9, "disagree": 0, "too_close_to_tell": 1}, "mean_difference": 0.018, "mean_absolute_difference_as_percent_of_the_mean_size": 21.4, "mean_absolute_difference_in_changes_between_members_as_percent_of_their_mean_size": 24.9}, "r²SCAN-D4 against ωB97M-V": {"on_each_member's_sign": {"agree": 4, "disagree": 0, "too_close_to_tell": 1}, "on_each_pair's_order": {"agree": 9, "disagree": 1}, "mean_difference": 0.02, "mean_absolute_difference_as_percent_of_the_mean_size": 34.7, "mean_absolute_difference_in_changes_between_members_as_percent_of_their_mean_size": 44.1}, "B2GP-PLYP-D3(BJ) against ωB97M-V": {"on_each_member's_sign": {"agree": 4, "disagree": 0, "too_close_to_tell": 1}, "on_each_pair's_order": {"agree": 9, "disagree": 1}, "mean_difference": 0.082, "mean_absolute_difference_as_percent_of_the_mean_size": 44.5, "mean_absolute_difference_in_changes_between_members_as_percent_of_their_mean_size": 38.9}, "CCSD(T) against ωB97M-V": {"on_each_member's_sign": {"agree": 2, "disagree": 0, "too_close_to_tell": 1}, "on_each_pair's_order": {"agree": 3, "disagree": 0}, "mean_difference": 0.01, "mean_absolute_difference_as_percent_of_the_mean_size": 33.3, "mean_absolute_difference_in_changes_between_members_as_percent_of_their_mean_size": 26.3}}}, {"quantity": "the threshold at 0 K of dissociative ionisation, in eV", "methods_and_checks": ["A threshold is the least energy that an electron has to bring for the parts at rest, with no barrier or resonance calculated, and a negative one means that the step gives out energy. Single points in PySCF, in a triple-zeta basis with diffuse functions (quadruple zeta for CCSD(T)), on ωB97X-D3(BJ) structures, with a shared spin–orbit shift and, unless the value is vertical, zero-point energy. A member may never have been made. Each ion has the lowest form that any start reached. Other isomers weren't searched for, and may lie lower. The check that follows covers only the members that are marked as within it. On 16 measured thresholds of dissociative ionisation (of halomethanes, three hydrides and three carbonyls), ωB97M-V is off by a mean of 0.25 eV (2.1%), which passes the limit of 3% that was set beforehand, as do its trends."], "members": [{"member": "e⁻ + MoBr2 → MoBr⁺ + Br + 2 e⁻", "ωB97M-V": 11.17, "PBE0-D3(BJ)": 11.37, "r²SCAN-D4": 11.6, "B2GP-PLYP-D3(BJ)": 11.34, "CCSD(T)": 11.38}, {"member": "e⁻ + MoBr2(CO) → MoBr(CO)⁺ + Br + 2 e⁻", "ωB97M-V": 10.83, "PBE0-D3(BJ)": 10.99, "r²SCAN-D4": 11.13, "B2GP-PLYP-D3(BJ)": 10.94, "CCSD(T)": 10.92}, {"member": "e⁻ + MoBr2(CO)2 → MoBr(CO)2⁺ + Br + 2 e⁻", "note": "The quintet of MoBr(CO)2⁺ lies too close to its triplet to be sure of its spin.", "ωB97M-V": 11.08, "PBE0-D3(BJ)": 11.31, "r²SCAN-D4": 11.48, "B2GP-PLYP-D3(BJ)": 11.34, "CCSD(T)": 11.26}, {"member": "e⁻ + MoBr2(CO)3 → MoBr(CO)3⁺ + Br + 2 e⁻", "note": "The methods disagree on the spin of MoBr2(CO)3: the triplet is lower in ωB97M-V, by up to 0.08 eV. The relaxed MoBr2(CO)3 is taken as the singlet in every method. ωB97M-V lies 0.35 eV outside the other functionals' range for this value, so the main value is unsure. In smaller compounds of transition metals where it did so, CCSD(T) usually lay towards the others.", "ωB97M-V": 10.59, "PBE0-D3(BJ)": 10.94, "r²SCAN-D4": 11.09, "B2GP-PLYP-D3(BJ)": 11.07}, {"member": "e⁻ + MoBr2(CO)4 → MoBr(CO)4⁺ + Br + 2 e⁻", "note": "The triplet of MoBr(CO)4⁺ lies too close to its singlet to be sure of its spin.", "ωB97M-V": 10.56, "PBE0-D3(BJ)": 10.51, "r²SCAN-D4": 10.52, "B2GP-PLYP-D3(BJ)": 10.41}], "agreement": {"margin": 0.05, "all methods": {"on_each_member's_sign": {"agree": 5, "disagree": 0}, "on_each_pair's_order": {"agree": 7, "disagree": 1, "too_close_to_tell": 2}}, "PBE0-D3(BJ) against ωB97M-V": {"on_each_member's_sign": {"agree": 5, "disagree": 0}, "on_each_pair's_order": {"agree": 8, "disagree": 0, "too_close_to_tell": 2}, "mean_difference": 0.178, "mean_absolute_difference_as_percent_of_the_mean_size": 1.8, "mean_absolute_difference_in_changes_between_members_as_percent_of_their_mean_size": 50.9}, "r²SCAN-D4 against ωB97M-V": {"on_each_member's_sign": {"agree": 5, "disagree": 0}, "on_each_pair's_order": {"agree": 8, "disagree": 0, "too_close_to_tell": 2}, "mean_difference": 0.318, "mean_absolute_difference_as_percent_of_the_mean_size": 3.1, "mean_absolute_difference_in_changes_between_members_as_percent_of_their_mean_size": 70.8}, "B2GP-PLYP-D3(BJ) against ωB97M-V": {"on_each_member's_sign": {"agree": 5, "disagree": 0}, "on_each_pair's_order": {"agree": 7, "disagree": 1, "too_close_to_tell": 2}, "mean_difference": 0.174, "mean_absolute_difference_as_percent_of_the_mean_size": 2.2, "mean_absolute_difference_in_changes_between_members_as_percent_of_their_mean_size": 82.5}, "CCSD(T) against ωB97M-V": {"on_each_member's_sign": {"agree": 3, "disagree": 0}, "on_each_pair's_order": {"agree": 3, "disagree": 0}, "mean_difference": 0.16, "mean_absolute_difference_as_percent_of_the_mean_size": 1.5, "mean_absolute_difference_in_changes_between_members_as_percent_of_their_mean_size": 35.3}}}, {"quantity": "the threshold at 0 K of dissociative attachment, with the electron on what remains, in eV", "methods_and_checks": ["A threshold is the least energy that an electron has to bring for the parts at rest, with no barrier or resonance calculated, and a negative one means that the step gives out energy. Single points in PySCF, in a triple-zeta basis with diffuse functions (quadruple zeta for CCSD(T)), on ωB97X-D3(BJ) structures, with a shared spin–orbit shift and, unless the value is vertical, zero-point energy. A member may never have been made. Each ion has the lowest form that any start reached. Other isomers weren't searched for, and may lie lower. Thresholds of attachment aren't checked against measurements."], "members": [{"member": "e⁻ + MoBr2 → MoBr⁻ + Br", "ωB97M-V": 1.98, "PBE0-D3(BJ)": 2.02, "r²SCAN-D4": 2.06, "B2GP-PLYP-D3(BJ)": 2.16, "CCSD(T)": 1.92}, {"member": "e⁻ + MoBr2(CO) → MoBr(CO)⁻ + Br", "ωB97M-V": 1.56, "PBE0-D3(BJ)": 1.46, "r²SCAN-D4": 1.48, "B2GP-PLYP-D3(BJ)": 1.64, "CCSD(T)": 1.36}, {"member": "e⁻ + MoBr2(CO)2 → MoBr(CO)2⁻ + Br", "ωB97M-V": 1.0, "PBE0-D3(BJ)": 0.98, "r²SCAN-D4": 1.07, "B2GP-PLYP-D3(BJ)": 0.82, "CCSD(T)": 0.79}, {"member": "e⁻ + MoBr2(CO)3 → MoBr(CO)3⁻ + Br", "note": "The methods disagree on the spin of MoBr2(CO)3: the triplet is lower in ωB97M-V, by up to 0.08 eV. The relaxed MoBr2(CO)3 is taken as the singlet in every method.", "ωB97M-V": -0.78, "PBE0-D3(BJ)": -0.9, "r²SCAN-D4": -0.91, "B2GP-PLYP-D3(BJ)": -1.09}, {"member": "e⁻ + MoBr2(CO)4 → MoBr(CO)4⁻ + Br", "note": "ωB97M-V lies 0.36 eV outside the other functionals' range for this value, so the main value is unsure. In smaller compounds of transition metals where it did so, CCSD(T) usually lay towards the others.", "ωB97M-V": -0.65, "PBE0-D3(BJ)": -1.0, "r²SCAN-D4": -1.12, "B2GP-PLYP-D3(BJ)": -1.28}], "agreement": {"margin": 0.05, "all methods": {"on_each_member's_sign": {"agree": 5, "disagree": 0}, "on_each_pair's_order": {"agree": 9, "disagree": 1}}, "PBE0-D3(BJ) against ωB97M-V": {"on_each_member's_sign": {"agree": 5, "disagree": 0}, "on_each_pair's_order": {"agree": 9, "disagree": 1}, "mean_difference": -0.11, "mean_absolute_difference_as_percent_of_the_mean_size": 10.6, "mean_absolute_difference_in_changes_between_members_as_percent_of_their_mean_size": 11.4}, "r²SCAN-D4 against ωB97M-V": {"on_each_member's_sign": {"agree": 5, "disagree": 0}, "on_each_pair's_order": {"agree": 9, "disagree": 1}, "mean_difference": -0.106, "mean_absolute_difference_as_percent_of_the_mean_size": 13.9, "mean_absolute_difference_in_changes_between_members_as_percent_of_their_mean_size": 16.8}, "B2GP-PLYP-D3(BJ) against ωB97M-V": {"on_each_member's_sign": {"agree": 5, "disagree": 0}, "on_each_pair's_order": {"agree": 9, "disagree": 1}, "mean_difference": -0.172, "mean_absolute_difference_as_percent_of_the_mean_size": 23.1, "mean_absolute_difference_in_changes_between_members_as_percent_of_their_mean_size": 26.0}, "CCSD(T) against ωB97M-V": {"on_each_member's_sign": {"agree": 3, "disagree": 0}, "on_each_pair's_order": {"agree": 3, "disagree": 0}, "mean_difference": -0.157, "mean_absolute_difference_as_percent_of_the_mean_size": 10.4, "mean_absolute_difference_in_changes_between_members_as_percent_of_their_mean_size": 15.3}}}]}